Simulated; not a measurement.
{"formula": "Hf5Ga2Bi", "space_group": "I4/mcm", "property": "electric field gradients and quadrupole couplings", "method": {"name": "r²SCAN", "program": "dft", "known_error": "In our tests on 74 crystals, 83 quadrupole couplings of various elements lay typically 10% from the measured ones, and within 25% four times in five, though small ones can be far off."}, "notes": ["The gradients are for atoms at rest. Vzz is the tensor's principal value of largest size. A coupling is the size of eQVzz/h, for the isotope's tabulated quadrupole moment Q (Stone, IAEA, INDC(NDS)-0833, 2021, and for Bi arXiv:2503.19488). A site's number counts its element's sites in the structure's order. The gradients are calculated with harder PAW data than usual, which can change the gradients at elements other than Bi by about a tenth.", "Spin–orbit coupling is left out, which can move the gradients at and beside Hf and Bi. In our tests it moved some heavy elements' by next to nothing, and Bi's in Bi₂Se₃ by over half."], "caution": "Some of these results are doubtful; see the notes after them.", "structure": {"cell": {"a": 7.218, "c": 12.525}, "sites": [["Hf", "4c", 0, 0, 0], ["Hf", "16l", 0.1556, 0.6556, 0.1477], ["Ga", "8h", 0.3605, 0.8605, 0], ["Bi", "4a", 0, 0, 0.25]], "relaxed_in": "r²SCAN", "starting_structure": "a calculated one from the Alexandria database"}, "values": {"sites": {"Hf1": {"Vzz_1e21_V_per_m2": 39.4, "asymmetry": 0.0, "isotope": "177Hf", "quadrupole_coupling_size_MHz": 3213, "highest_NQR_line_MHz": 689}, "Hf2": {"Vzz_1e21_V_per_m2": 10.3, "asymmetry": 0.62, "isotope": "177Hf", "quadrupole_coupling_size_MHz": 837, "highest_NQR_line_MHz": 172}, "Ga": {"Vzz_1e21_V_per_m2": 4.46, "asymmetry": 0.99, "isotope": "69Ga", "quadrupole_coupling_size_MHz": 18.5, "highest_NQR_line_MHz": 10.6}, "Bi": {"Vzz_1e21_V_per_m2": 6.16, "asymmetry": 0.0, "Vzz_axis": "along c (towards a neighbouring Hf)", "isotope": "209Bi", "quadrupole_coupling_size_MHz": 62.9, "highest_NQR_line_MHz": 10.5}}}, "ground_state": {"method": "r²SCAN", "program": "dft", "energy_above_hull_meV_per_atom": 39, "magnetic_order": "none"}, "notes_on_the_results": {"notes": ["By Löwdin's projections, Bi's p orbital along the axis of Vzz holds 1.19 electrons, and the two across it 1.20 each on average. These counts move charge from anions to cations, so they compare only between sites with like neighbours, and to about 0.03 electron. In our tests an imbalance of under 0.2 electron followed the gradient poorly.", "At Hf1, Hf2 and Ga, a coarser mesh of k-points may change the gradient by up to a quarter, or by 0.04 × 10²¹ V/m² where it is small.", "Where the asymmetry is near 1, Vzz's sign and axis say little."]}, "run_times": {"this_property": ["r²SCAN single point with electric field gradients (16 atoms, 600 k-points, 800 eV cutoff): 2.0 min on 16 vCPUs (Intel Xeon).", "r²SCAN single point with electric field gradients (16 atoms, 288 k-points, 800 eV cutoff): 3.5 min on 4 vCPUs (Intel Xeon).", "r²SCAN single point (16 atoms, 288 k-points): 1.7 min on 4 vCPUs (Intel Xeon).", "Together these used 54 vCPU-minutes."]}}